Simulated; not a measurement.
{"formula": "In7GeIrO8", "space_group": "F-43m", "property": "band gap under pressure", "method": {"name": "r²SCAN, from cells of slightly less and more volume with the shape and atoms relaxed, at 0 K", "program": "dft", "known_error": "In our tests of r²SCAN on nine mostly stiff crystals without moments, the gap's dE/d ln V was on average 1.0 eV from the measured one and its dE/dP 7 meV per GPa, though a soft crystal's error per GPa can be many times that."}, "notes": ["The slopes leave out spin–orbit coupling, which can change them.", "The remaining notes are on the crystal's structure and ground state.", "The gap of an oxide of Zn, Cd, In or tetravalent Sn in r²SCAN is often half the real one."], "structure": {"cell": {"a": 10.162}, "sites": [["In", "4a", 0, 0, 0], ["In", "24g", 0.5006, 0.25, 0.25], ["Ge", "4b", 0.5, 0.5, 0.5], ["Ir", "4c", 0.25, 0.25, 0.25], ["O", "16e", 0.6011, 0.6011, 0.6011], ["O", "16e", 0.8796, 0.8796, 0.8796]], "relaxed_in": "r²SCAN", "starting_structure": "a calculated one from the Materials Project"}, "values": {"gap_slope_with_pressure_meV_per_GPa": 20.3, "gap_slope_with_log_volume_eV": -2.72, "least_direct_gap_slope_with_log_volume_eV": -2.6, "hydrostatic_bulk_modulus_GPa": 134}, "ground_state": {"method": "r²SCAN", "program": "dft", "energy_above_hull_meV_per_atom": 0, "band_gap_eV": 0.81, "band_gap_with_spin_orbit_eV": 0.71, "magnetic_order": "none"}, "notes_on_the_results": {"notes": ["With 2% less and more volume (steps of 0.02 in ln V), and the shape and atoms relaxed, the pressure changes by +2.81 and −2.55 GPa, which is a bulk modulus of 134 GPa.", "The r²SCAN gap changes by +55 meV when squeezed and by −54 meV when stretched, so dE/d ln V is −2.72 eV and dE/dP is 20.3 meV per GPa.", "The least direct gap changes by +53 meV when squeezed and by −51 meV when stretched, so its dE/d ln V is −2.60 eV and its dE/dP is 19.4 meV per GPa."]}, "run_times": {"this_property": ["r²SCAN relaxation in a fixed cell, 3 runs (17 atoms, 6×6×6 k-mesh): from 24 s (3 steps) to 52 s (6 steps) on 16 vCPUs, summing to 1.8 min.", "r²SCAN single point with band energies, 3 runs (17 atoms, 5×5×5 k-mesh, bands at 8 k-points): 13 s each on 4 vCPUs (AMD EPYC), summing to 39 s.", "Together these used 31 vCPU-minutes."]}}